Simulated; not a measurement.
{"formula": "Al2TiO5", "space_group": "Cmc2_1", "property": "elastic stiffness", "method": {"name": "r²SCAN, from the stresses under strains of about 1% with the atoms relaxed, at 0 K", "program": "dft", "known_error": "In our tests of r²SCAN on semiconductors and insulators without moments, the bulk modulus was typically 6% from the measured one (167 crystals), and the shear modulus 4%, mostly too high (57)."}, "notes": ["The constants are the independent ones, in Voigt's notation, with x along a and y in the plane of a and b.", "The first three moduli are a polycrystal's, as Hill's means of Reuss's and Voigt's bounds, and they give the sound speeds and the Debye temperature. The hydrostatic bulk modulus is a single crystal's, in the limit of zero pressure. The minimum conductivity is Cahill's estimate of what vibrations alone would carry in the same solid fully disordered, at high temperature, and isn't the crystal's.", "An elastically stable crystal can still have unstable vibrations.", "The remaining notes are on the crystal's structure and ground state.", "In a wide-gap oxide of Ti, V, Nb, Ta, Mo or W, the gap in r²SCAN is typically 0 to 15% below the measured edge of absorption, by our tests."], "structure": {"cell": {"a": 3.624, "b": 9.445, "c": 9.525}, "sites": [["Al", "4a", 0, 0.1422, 0], ["Al", "4a", 0, 0.1901, 0.3234], ["Ti", "4a", 0, 0.1263, 0.6311], ["O", "4a", 0, 0.0438, 0.449], ["O", "4a", 0, 0.0595, 0.1808], ["O", "4a", 0, 0.2465, 0.8238], ["O", "4a", 0, 0.307, 0.4955], ["O", "4a", 0, 0.3181, 0.1502]], "relaxed_in": "r²SCAN", "starting_structure": "a calculated one from the Alexandria database"}, "values": {"bulk_modulus_GPa": 211, "shear_modulus_GPa": 102, "young_modulus_GPa": 264, "poisson_ratio": 0.29, "elastically_stable": true, "elastic_constants_GPa": {"C11": 374, "C12": 168, "C13": 152, "C22": 360, "C23": 92.0, "C33": 350, "C44": 85.7, "C55": 138, "C66": 77.6}, "density_g_per_cm3": 3.7, "hydrostatic_bulk_modulus_GPa": 209, "bulk_modulus_bounds_GPa": [209, 212], "shear_modulus_bounds_GPa": [99.2, 105], "universal_anisotropy_index": 0.31, "bulk_over_shear_modulus": 2.06, "young_moduli_along_x_y_z_GPa": [259, 282, 286], "linear_compressibilities_along_x_y_z_per_TPa": [1.1, 1.78, 1.91], "longitudinal_sound_speed_km_per_s": 9.68, "transverse_sound_speed_km_per_s": 5.25, "mean_sound_speed_km_per_s": 5.86, "debye_temperature_K": 805, "minimum_lattice_thermal_conductivity_W_per_m_K": 2.4}, "measured": ["Measured on Al2TiO5 (Cmcm): Poisson's ratio 0.3 (300 to 1260 K, mean over range, likely microcracked ceramic).", "Measured on Al2TiO5 (Cmcm): Poisson's ratio 0.2.", "Measured on Al2TiO5 (Cmcm): Young's modulus 18 GPa (300 to 1260 K, mean over range, likely microcracked ceramic).", "Measured on Al2TiO5 (Cmcm): density 3.7 g/cm³."], "ground_state": {"method": "r²SCAN", "program": "dft", "energy_above_hull_meV_per_atom": 34, "magnetic_order": "none"}, "notes_on_the_results": {"notes": ["The remaining notes are on the crystal's structure and ground state.", "Another structure of this formula, one from the Materials Project in space group Cmcm, lies 12 meV per atom below the crystal."]}, "run_times": {"this_property": ["r²SCAN relaxation in a fixed cell for the elastic constants, 7 runs (16 atoms, 108 k-points): from 14 s (5 steps) to 20 s (6 steps) on 16 vCPUs (AMD EPYC), summing to 1.9 min."]}}